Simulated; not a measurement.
{"formula": "LaSc3Co", "space_group": "Pm-3m", "property": "Bader charges", "method": {"name": "r²SCAN, with Bader's analysis of the density", "program": "our DFT code", "known_error": "In our tests on over 100 crystals, our DFT code's and VASP's mean charges of an element differed by 0.01 e in the median, and by about 0.3 e at most, in perchlorates, where our DFT code's match a calculation with all the electrons."}, "notes": ["A Bader charge is not an oxidation state: in a salt it's usually smaller, and in an alloy it also counts how the atoms share the space.", "Our own script averages the atoms' charges, and gives any maximum of the density on a bond between two like atoms of a non-metal or metalloid to those atoms.", "Electrons between the atoms, as in an electride, count as an atom's unless the density has a maximum there.", "The remaining notes are on the crystal's structure and ground state.", "r²SCAN puts the magnetic metals Cr, Fe and Co too low in energy beside many of their compounds, so one that has been made can seem unstable, most of all where that element is among its competing phases."], "values": {"mean_charges_e": {"La": 0.49, "Sc": 1.07, "Co": -3.69}, "mean_basin_volumes_Å3": {"La": 32.8, "Sc": 16.7, "Co": 40.3}}, "structure": {"cell": {"a": 4.975}, "sites": [["La", "1a", 0, 0, 0], ["Sc", "3c", 0, 0.5, 0.5], ["Co", "1b", 0.5, 0.5, 0.5]], "relaxed_in": "r²SCAN", "starting_structure": "a calculated one from the Alexandria database"}, "ground_state": {"method": "r²SCAN", "program": "our DFT code", "energy_above_hull_meV_per_atom": 53, "magnetic_order": "none"}, "run_times": {"this_property": ["Our DFT code, r²SCAN single point with Bader charges (5 atoms, 686 k-points): 21 s on 4 vCPUs (AMD EPYC)."]}}